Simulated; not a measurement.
{"formula": "Ca3(BO3)2", "space_group": "P-1", "property": "spin–orbit splittings at the band edges", "method": {"name": "r²SCAN with spin–orbit coupling", "program": "dft", "known_error": "In our tests on 11 semiconductors with no atom heavier than tellurium, r²SCAN's split-off energies were typically 5% under the measured ones (in Carrier and Wei, arXiv:cond-mat/0403409), while its gaps are usually too narrow, and its spin splittings have had only one test against measurement (Sakano et al., arXiv:1205.3005)."}, "notes": ["The bands, and so the gap, were made self-consistent with spin–orbit coupling, with no atom moved.", "The crystal has an inversion, which with time reversal keeps every level twofold, so no band's spins are split.", "The remaining notes are on the crystal's structure and ground state.", "The gap in r²SCAN is typically 20 to 30% too narrow, by our tests."], "structure": {"cell": {"a": 4.981, "b": 5.34, "c": 6.057, "alpha": 112.2, "beta": 93.64, "gamma": 116.71}, "sites": [["Ca", "1a", 0, 0, 0], ["Ca", "2i", 0.2618, 0.4307, 0.6716], ["B", "2i", 0.3293, 0.7713, 0.2524], ["O", "2i", 0.2061, 0.9653, 0.3248], ["O", "2i", 0.2073, 0.5139, 0.3063], ["O", "2i", 0.4598, 0.1948, 0.8827]], "relaxed_in": "r²SCAN", "starting_structure": "a calculated one from the Alexandria database"}, "values": {"r²SCAN_gap_without_the_coupling_eV": 4.71, "r²SCAN_gap_with_the_coupling_eV": 4.71, "valence_top_at": "Γ", "conduction_bottom_at": "Γ", "valence_spin_splitting_meV": 0, "valence_spin_splitting_coefficient_α_eV_Å": 0, "conduction_spin_splitting_meV": 0, "conduction_spin_splitting_coefficient_α_eV_Å": 0}, "ground_state": {"method": "r²SCAN", "program": "dft", "energy_above_hull_meV_per_atom": 59, "magnetic_order": "none"}, "notes_on_the_results": {"notes": ["Without the coupling, neither edge is a threefold level that lies clear of the other bands, so no split-off energy is given.", "The remaining notes are on the crystal's structure and ground state.", "The crystal lies 59 meV per atom above another structure of this formula, a measured one (COD 9007607) in space group R-3c."]}, "run_times": {"this_property": ["r²SCAN+SOC single point with band energies (11 atoms, 80 k-points, with a search for the band edges over many further k-points): 10 s on 16 vCPUs (AMD EPYC)."]}}